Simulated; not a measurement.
{"formula": "HgIn2S4", "space_group": "Fd-3m", "property": "an insulator's quasiparticle gap, as photoemission measures it", "method": {"name": "a repeat of G₀W₀, starting from the crystal as relaxed in r²SCAN", "program": "VASP 6.6.1", "settings": {"start": "r²SCAN"}, "as_run": ["G₀W₀ was repeated only on a coarser k-mesh and with the smaller bases, with no estimate of the repeat's own error. The corrections for finer meshes and for the largest basis are our DFT code's in both results, and are unchecked."], "by_quantity": ["band gap, least direct gap: G₀W₀ from r²SCAN"], "the_first_calculation_in_general": "One step of many-body perturbation theory corrects a starting functional's band edges for screened exchange and correlation. Excitons, phonons and spin–orbit coupling, which usually lower absorption edges, are left out. Started from r²SCAN it averaged 0.1 eV above 24 simple solids' measured gaps, and started from HSE06 0.3, scattering by 0.2. From r²SCAN, shallow filled d levels left gaps too narrow, by 1.4 eV in CuCl and 0.5 in ZnO, probably partly because our basis is incomplete. Our DFT code calculates the quasiparticle levels. Our own scripts extrapolate them in plane waves and k-points, interpolate the corrections onto the crystal's denser bands, and for heavy atoms may estimate spin–orbit coupling from its effect in r²SCAN."}, "notes": ["VASP repeated G₀W₀ from r²SCAN on the ground state's structure, with its own PAW files, on 1 k-point. A band edge lies off that mesh, so the two codes are taken to differ there as they do on it. VASP also repeated the runs that extrapolate the basis, up to a cutoff of 165 eV in the screening, on a coarse mesh. The corrections for finer meshes and higher cutoffs are our DFT code's."], "caution": "Some of these results are doubtful; see the notes after them.", "structure": {"origin_choice": 2, "cell": {"a": 10.943}, "sites": [["Hg", "8a", 0.125, 0.125, 0.125], ["In", "16d", 0.5, 0.5, 0.5], ["S", "32e", 0.2601, 0.2601, 0.2601]], "relaxed_in": "r²SCAN", "starting_structure": "a measured one from the Crystallography Open Database"}, "values": {"band_gap_by_G₀W₀_from_r²SCAN_in_eV": 1.55, "least_direct_gap_by_G₀W₀_from_r²SCAN_in_eV": 1.81, "excess_of_the_least_direct_gap_over_the_band_gap_by_G₀W₀_from_r²SCAN_in_eV": 0.25}, "notes_on_the_results": {"notes": ["Band gap by G₀W₀: 1.55 eV with VASP's runs in place of those of our DFT code, against 1.49 from our DFT code alone. The least direct gap is 1.81 eV, against 1.74.", "G₀W₀ was repeated only on a coarser k-mesh and with the smaller bases, with no estimate of the repeat's own error. The corrections for finer meshes and for the largest basis are our DFT code's in both results, and are unchecked."]}, "run_times": {"this_calculation": ["VASP, G₀W₀@r²SCAN quasiparticle energies with their ground state, 2 runs (14 atoms, 1 k-point): 3.6 min (832 bands, 100 eV screening cutoff) and 3.7 min (880 bands, 105 eV screening cutoff) on 16 vCPUs (AMD EPYC).", "VASP, G₀W₀@r²SCAN quasiparticle energies with their ground state (14 atoms, 1 k-point, 1,680 bands, 165 eV screening cutoff): 7.3 min on 60 vCPUs (AMD EPYC).", "Together these used 9.2 vCPU-hours."]}}